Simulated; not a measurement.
{"formula": "Ti2MoFe", "space_group": "P4/mmm", "property": "altermagnetism and spin splitting", "method": {"name": "r²SCAN", "program": "dft", "known_error": "Its classing of a given order agreed with a second analysis for all 137 antiferromagnets in our tests, so it is as sure as the calculated order and structure."}, "notes": ["The remaining notes are on the crystal's structure and ground state.", "r²SCAN puts the magnetic metals Cr, Fe and Co too low in energy beside many of their compounds, so one that has been made can seem unstable, most of all where that element is among its competing phases.", "r²SCAN can give a metal moments that are too large, or that the real one lacks, and can choose the wrong order."], "structure": {"cell": {"a": 3.091, "c": 6.158}, "sites": [["Ti", "2g", 0, 0, 0.2588], ["Mo", "1c", 0.5, 0.5, 0], ["Fe", "1d", 0.5, 0.5, 0.5]], "relaxed_in": "r²SCAN", "starting_structure": "a calculated one from the Alexandria database"}, "values": {"is_altermagnet": false, "largest_spin_moment_within_a_sphere_μB": 2.17}, "ground_state": {"method": "r²SCAN", "program": "dft", "energy_above_hull_meV_per_atom": 85, "magnetic_order": "antiferromagnetic"}, "notes_on_the_results": {"notes": ["In the calculated order, spins are parallel out to 4.37 Å, and opposed in all of the Fe–Fe pairs at 6.16 Å and in none at 6.18 Å. The real crystal's pattern can be another.", "It isn't an altermagnet, since a translation takes one spin's atoms to the other's, which makes the two spins' bands the same at every k-point. None of the orders that were searched is one."]}}